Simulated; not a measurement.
{"formula": "K2ScPuTe4", "space_group": "P2/m", "property": "band gap", "method": {"name": "HSE06, without phonons or spin–orbit coupling", "program": "dft", "known_error": "We have no test on such magnets, and in our tests on four magnetic dioxides of actinides HSE06 missed the measured gap by 0.3 eV on average."}, "notes": ["Whether the gap is direct is judged in the zone of the magnetic cell, which is twice as large as the crystal's primitive cell and folds its bands.", "Spin–orbit coupling, which is left out, splits a partly filled f shell, and may change this gap markedly.", "The remaining notes are on the crystal's structure and ground state.", "A partly filled 5f shell has several states in r²SCAN, and a calculation can end in one that is up to 0.1 eV per atom above the lowest, with another gap and another ranking of the magnetic orders.", "r²SCAN+rVV10 can choose the wrong magnetic order, or give one to a crystal that really has none."], "caution": "The crystal's structure or ground state is in some doubt; see the notes after the results.", "values": {"band_gap_eV": 1.68, "gap_type": "direct", "least_direct_gap_eV": 1.68, "band_gap_with_spin_orbit_eV": null}, "structure": {"cell": {"a": 7.733, "b": 4.414, "c": 8.44, "beta": 107.48}, "sites": [["K", "1a", 0, 0, 0], ["K", "1e", 0.5, 0.5, 0], ["Sc", "1f", 0, 0.5, 0.5], ["Pu", "1g", 0.5, 0, 0.5], ["Te", "2m", 0.2201, 0, 0.7033], ["Te", "2n", 0.2471, 0.5, 0.2897]], "relaxed_in": "r²SCAN+rVV10", "starting_structure": "a calculated one from the Alexandria database"}, "ground_state": {"method": "r²SCAN+rVV10", "program": "dft", "energy_above_hull_meV_per_atom": 12, "band_gap_eV": 0.7, "band_gap_with_spin_orbit_eV": 0.64, "magnetic_order": "antiferromagnetic"}, "notes_on_the_results": {"notes": ["HSE06 with spin–orbit coupling isn't set up here for magnets. The change that the coupling makes in r²SCAN+rVV10 would leave a gap of 1.62 eV, but what it does to this partly filled shell there needn't hold in HSE06.", "The remaining notes are on the crystal's structure and ground state.", "The ground state's moments on plutonium are the spins alone, without the orbital moments that spin–orbit coupling brings. The real moments on plutonium, and their order, may be quite different, or they may vanish."]}, "run_times": {"this_property": ["HSE06 single point with band energies, 2 runs (16 atoms, 20 k-points, bands at 8 k-points, spin-polarised): 5.9 to 16 min each on 32 vCPUs (AMD EPYC).", "PBEsol+U single point, 2 runs (16 atoms, 6 k-points, spin-polarised): 11 to 71 s each on 4 vCPUs.", "PBEsol+U search for the lowest filling of the orbitals (16 atoms, 6 k-points, spin-polarised, light settings): 1.8 min on 4 vCPUs (AMD EPYC).", "Together these used 12 vCPU-hours."]}}